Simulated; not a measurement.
{"formula": "ScAl3", "space_group": "P6_3/mmc", "property": "barrier to an atom's migration", "of": {"atom": "Al", "mechanism": "interstitial", "path": "the easiest"}, "method": {"name": "r²SCAN in a supercell, on paths from nudged elastic bands in the learned potential PET-MAD", "program": "The DFT code, with UPET 0.3.1 and ASE 3.30 for the paths", "known_error": "For self-interstitials in our tests, plain r²SCAN was within 0.06 eV of the measured barrier in four pure metals, and 0.8 eV above it in platinum."}, "notes": ["The barrier is the least energy, above the lowest form of one isolated interstitial, at which the hops that were found join into an endless path. The energy to make the interstitial, its binding to other defects, and zero-point motion are left out.", "The supercell has 48 atoms and repeats every 9.3 Å, with the crystal's lattice held. The interstitial is neutral, since the crystal is a metal.", "The potential's own figures, the hops' lengths and the size corrections come from structures that the learned potential PET-MAD relaxed and DFT didn't. The potential was trained on r²SCAN.", "Each energy has its own size correction, for the strain between the defect and its periodic copies, which the potential finds in a cell of 288 atoms.", "DFT starts each form from the potential's structure, and can relax it into another, so two forms with one energy in DFT may have become the same.", "An element's sites are numbered in the order in which the structure lists them.", "The search follows a limited number of forms and hops, and can miss a lower path.", "Fixed settings of the search for hops, unless a run says otherwise: BFGS relaxes the defect's forms to 0.015 eV/Å or for 150 steps, whichever comes first. Each hop is first relaxed halfway along, in up to 5 of the roomiest ways past the atoms in between. Only hops that may bear on a barrier, and a few more, get a band, by one of those ways. Another way gets one only if its middle lies below that band's top, so a lower way can be missed. A band starts with 5 to 9 images between its ends, and has springs of 1 eV/Å² and the improved tangent. FIRE moves it to 0.3 eV/Å or for 25 steps, and then, with its top image climbing and looser limits for the others, to 0.04 eV/Å or for 80 steps. A band that passes a resting place is split there. A top image that hasn't settled is then moved on its own, by BFGS. A hop is given up if its ends relax to other places, if over 0.12 eV/Å is left on its top image, or if an atom jumps over 2.2 Å between images. In a larger cell BFGS relaxes each form and saddle to 0.01 eV/Å or for 110 steps, with a saddle kept from moving along its unstable mode, or along its band if none is found. It counts as lost there if its fastest atom's distance to one of its 4 nearest neighbours changes by over 0.3 Å. Any band still running 120 minutes into the search is stopped, and so is any relaxation at 180 minutes.", "Fixed settings of the denser bands in PET-MAD: up to 12 hops that still have no saddle, and may decide the easiest path or the barrier that was asked for, get such bands from two starts, and keep the lower. Those have 7 to 35 images between their ends, whatever number the run has set, and springs of 5 eV/Å². FIRE moves them whole for up to 250 steps, and only then do their top images climb, by BFGS. They are given up 220 minutes into the search, and in this potential the search's other two limits on time are 180 minutes longer than usual.", "Fixed settings of DFT's correction of a hop: it takes up to 10 quasi-Newton steps, which start from the potential's force constants and move no atom over 0.2 Å. They end once the next is predicted to change the energy by under 0.02 eV, or 0.06 after the last that is allowed, and that change is added. A saddle whose first forces reach 0.15 eV/Å (rms) is also tested by a step off it, if any step is left."], "values": {"barrier_eV": 0.05, "path_crosses_the_crystal": "in the ab plane", "hops_calculated_in_DFT": [{"between": "form A and form B", "length_Å": 1.19, "saddle_above_the_lowest_form_eV": 0.05}], "energy_above_the_lowest_form_eV": {"form A": 0.0, "form B": 0.02}, "neighbours_of_the_atom_that_moves_farthest": {"at_the_limiting_saddle": "5 Al at 2.45 to 2.60 Å and 4 Sc at 2.84 to 2.92 Å", "nearest_other_atom_there": "Al at 3.39 Å"}, "size_correction_in_the_barrier_eV": 0.04, "by_the_learned_potential_alone": {"barrier_eV": 0.11, "energies_along_the_limiting_hop_without_size_correction_eV": [0.0, 0.03, 0.07, 0.07, 0.08, 0.08, 0.08], "limiting_hop_bows_by_Å": 0.0}}, "structure": {"cell": {"a": 5.834, "c": 9.281}, "sites": [["Sc", "2a", 0, 0, 0], ["Sc", "2c", "1/3", "2/3", 0.25], ["Al", "6g", 0.5, 0, 0], ["Al", "6h", 0.8242, 0.6484, 0.25]], "relaxed_in": "r²SCAN", "starting_structure": "a calculated one from the Alexandria database"}, "ground_state": {"method": "r²SCAN", "program": "dft", "energy_above_hull_meV_per_atom": 14, "magnetic_order": "none"}, "notes_on_the_results": {"notes": ["As the potential relaxes it, without DFT, the interstitial can rest in several forms. Form A is a pair of Al atoms 2.39 Å apart, in place of one on a site of Al1. Form B, which is 0.07 eV higher, is at (0.67, 0.33, 0.08), with 6 Al at 2.46 to 2.55 Å and 3 Sc at 2.87 to 3.25 Å.", "On the potential's interstitial and saddle, r²SCAN found forces of 0.10 eV/Å (rms). Relaxing them in r²SCAN moved atoms by up to 0.06 Å. That took 1 step for the interstitial and 1 step for the saddle.", "Of 13 candidate hops, the potential has a finished band for 10. The search dropped 1 of the 13 beforehand, for lying over about 5 eV halfway or for sliding to another resting place. With no correction for the cell's size, it has the limiting hop's top at 0.08 eV. The lowest hops that this calculation left to the potential are one from form A to form A, in which 4 atoms move together, by 2.82, 2.20, 1.20 and 1.19 Å, with its top at 1.57 eV; one from form A to form A, in which 4 atoms move together, by 2.20, 2.20, 1.20 and 1.19 Å, at 1.57 eV; one from form A to form B, in which 3 atoms move together, by 2.21, 2.20 and 1.19 Å, at 1.58 eV. Those with no finished band include one from form B to form B, in which 2 atoms move, by 2.27 and 2.21 Å, whose roughly relaxed middle lies at 1.57 eV.", "Joining hops into one network in all three directions takes 1.47 eV, by a calculation that rests partly on structures which only the potential PET-OMat relaxed.", "In the supercell the potential has 0.08 eV for the saddle that limits its own easiest path, and on the same structures, with no atom moved, a second potential, PET-OMat, has 0.00 eV.", "The remaining notes are on the crystal's structure and ground state.", "The crystal lies 14 meV per atom above another structure of this formula, one from the Materials Project in space group Pm-3m."]}, "run_times": {"this_property": ["The learned potential PET-MAD, relaxations and nudged elastic bands for an interstitial's hops, then single points of the smaller cell in PET-OMat (49 atoms, at least 10 paths, minima and saddles relaxed again with 289 atoms): 7.5 min on 16 vCPUs (AMD EPYC).", "The learned potential PET-MAD, finite-difference Hessian to precondition DFT's steps, 3 runs (49 atoms): 49 to 53 s each on 4 vCPUs (AMD EPYC), summing to 2.6 min.", "r²SCAN single point, 6 runs (49 atoms, 80 k-points): 20 to 45 s each on 16 vCPUs (AMD EPYC), summing to 3.2 min.", "Together these used 3.0 vCPU-hours."]}}